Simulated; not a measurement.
{"material": "Mo₀.₂₅W₀.₇₅S₂ on HfS₂", "family": "stacked monolayers of transition-metal dichalcogenides", "design": {"first": "HfS2", "second": "Mo0.25W0.75S2"}, "what": "The band offsets of one monolayer on another. The barrier for an electron is the second sheet's conduction edge less the first's, and for a hole the first's valence edge less the second's. Where a sheet's two faces are of different elements, the one named last faces the other sheet. A polar sheet's free structure may be given either way up. No sheet's stability was tested. Structures are Cartesian, in Å.", "method": "Each free sheet is relaxed in r²SCAN+rVV10 within its structure type, after a rough relaxation in PBEsol. Its band edges against the vacuum are HSE06's, with r²SCAN's shift by spin–orbit coupling. A slightly strained common cell, relaxed in r²SCAN+rVV10, adds the dipole that joining makes. It stands for a twisted or incommensurate stack, on which the spacing and binding depend. The sheets' mixing of states and screening of each other are left out, as are excitons, and an alloy is one ordered cell. All is in VASP, without spin polarisation.", "check_against_measurements": {"summary": "Five measured barriers for electrons, all between dichalcogenides of Mo, W or Pt, were missed by 0.07 eV on average, and the difference between two that share a sheet by 0.13 eV, against 0.29 for predicting no change. Three are differences of excitons' energies that neglect their binding, so are probably too small (Baranowski 2017, Catanzaro 2023, Zhao 2024), one is converted from a valence offset (Li 2021, with Goryca 2019's gaps), and the only one from tunnelling spectra was missed by 0.26 eV (Zhang 2025). No polar sheet, no sheet of Zr, Hf or Pd, and no gap or binding energy was checked.", "properties": {"barrier for electrons": {"bar": "missed, with only five measured junctions and four independent changes, where it asks for six of each (their error in a change was 0.13 eV, against 0.29 for predicting none)", "least_change_taken_as_resolved": "0.3 eV"}}, "failed": {"barrier for holes": "an error in a change of 1.12 eV, against a bar of 0.35 and 1.07 for predicting no change, mostly through three doubtful measurements among nine"}}, "first": {"name": "HfS2", "formula": "HfS2", "structure_type": "octahedra, like CdI₂", "edges_against_the_facing_vacuum_eV": {"r2SCAN": {"valence": -6.692, "conduction": -5.065}, "HSE06": {"valence": -6.999, "conduction": -4.911}, "HSE06_with_spin_orbit_shift": {"valence": -6.925, "conduction": -4.918}}, "edges_in_this_cell's_zone": ["Γ", "M"], "gap_eV": 2.007, "least_direct_gap_eV": 2.883, "vacuum_rise_from_far_to_facing_side_eV": 0.0, "before_relaxing": {"symbols": ["S", "Hf", "S"], "cell": [[3.6465, 0.0, 0.0], [-1.82325, 3.157962, 0.0], [0.0, 0.0, 16.877623]], "positions": [[-0.0, 2.105308, 7.0], [0.0, 0.0, 8.438812], [1.82325, 1.052654, 9.877623]]}, "relaxed": {"symbols": ["S", "Hf", "S"], "cell": [[3.628752, 0.0, 0.0], [-1.814376, 3.142591, 0.0], [0.0, 0.0, 16.875097]], "positions": [[-0.0, 2.095061, 7.0], [-0.0, 0.0, 8.437548], [1.814376, 1.04753, 9.875097]]}}, "second": {"name": "Mo0.25W0.75S2", "formula": "MoW3S8", "structure_type": "trigonal prisms, with the metals ordered in a 2×2 cell", "edges_against_the_facing_vacuum_eV": {"r2SCAN": {"valence": -5.96, "conduction": -4.065}, "HSE06": {"valence": -6.17, "conduction": -3.912}, "HSE06_with_spin_orbit_shift": {"valence": -5.996, "conduction": -3.948}}, "edges_in_this_cell's_zone": ["K", "K"], "gap_eV": 2.048, "least_direct_gap_eV": 2.048, "vacuum_rise_from_far_to_facing_side_eV": -0.0, "before_relaxing": {"symbols": ["S", "Mo", "S", "S", "W", "S", "S", "W", "S", "S", "W", "S"], "cell": [[6.3142, 0.0, 0.0], [-3.1571, 5.468258, 0.0], [0.0, 0.0, 17.153204]], "positions": [[-0.0, 1.822753, 7.0], [0.0, 0.0, 8.576602], [-0.0, 1.822753, 10.153204], [-1.57855, 4.556881, 7.0], [-1.57855, 2.734129, 8.576602], [-1.57855, 4.556881, 10.153204], [3.1571, 1.822753, 7.0], [3.1571, 0.0, 8.576602], [3.1571, 1.822753, 10.153204], [1.57855, 4.556881, 7.0], [1.57855, 2.734129, 8.576602], [1.57855, 4.556881, 10.153204]]}, "relaxed": {"symbols": ["S", "Mo", "S", "S", "W", "S", "S", "W", "S", "S", "W", "S"], "cell": [[6.348721, 0.0, 0.0], [-3.17436, 5.498154, 0.0], [0.0, 0.0, 17.122658]], "positions": [[-0.0, 1.835131, 7.0], [-0.0, 0.0, 8.561329], [-0.0, 1.835131, 10.122658], [-1.58509, 4.580588, 7.0], [-1.58176, 2.752206, 8.561329], [-1.58509, 4.580588, 10.122658], [3.17436, 1.832718, 7.002283], [-0.0, 5.491895, 8.561329], [3.17436, 1.832718, 10.120376], [1.58509, 4.580588, 7.0], [1.58176, 2.752206, 8.561329], [1.58509, 4.580588, 10.122658]]}}, "alignment": "type II, with electrons in HfS₂ and holes in Mo₀.₂₅W₀.₇₅S₂, 1.11 eV apart", "barriers_from_first_into_second_eV": {"electron": 0.933, "hole": -0.893}, "stack": {"principal_strains": [[-0.0146, -0.0146], [0.0153, 0.0153]], "spacing_A": 3.336, "rigid_binding_meV_per_A2": 15.91, "rise_of_second_sheet_by_the_dipole_eV": -0.036, "before_relaxing": {"symbols": ["S", "Hf", "S", "S", "Hf", "S", "S", "Hf", "S", "S", "Hf", "S", "S", "Hf", "S", "S", "Hf", "S", "S", "Hf", "S", "S", "Hf", "S", "S", "Hf", "S", "S", "Hf", "S", "S", "Hf", "S", "S", "Hf", "S", "S", "Hf", "S", "S", "Mo", "S", "S", "W", "S", "S", "W", "S", "S", "W", "S", "S", "Mo", "S", "S", "W", "S", "S", "W", "S", "S", "W", "S", "S", "Mo", "S", "S", "W", "S", "S", "W", "S", "S", "W", "S", "S", "Mo", "S", "S", "W", "S", "S", "W", "S", "S", "W", "S"], "cell": [[12.891993, 0.0, 0.0], [-6.445996, 11.164793, 0.0], [0.0, 0.0, 23.399755]], "positions": [[-1.487537, 8.874579, 7.0], [-2.975075, 10.305963, 8.437548], [-3.470921, 8.302026, 9.875097], [1.983384, 8.015749, 7.0], [0.495846, 9.447133, 8.437548], [-0.0, 7.443196, 9.875097], [5.454305, 7.156919, 7.0], [3.966767, 8.588303, 8.437548], [3.470921, 6.584366, 9.875097], [8.925226, 6.298088, 7.0], [7.437688, 7.729472, 8.437548], [6.941842, 5.725535, 9.875097], [-0.495846, 5.439258, 7.0], [-1.983383, 6.870642, 8.437548], [-2.479229, 4.866705, 9.875097], [2.975076, 4.580428, 7.0], [1.487538, 6.011812, 8.437548], [0.991692, 4.007875, 9.875097], [6.445997, 3.721598, 7.0], [4.958459, 5.152982, 8.437548], [4.462613, 3.149045, 9.875097], [9.916918, 2.862767, 7.0], [8.42938, 4.294151, 8.437548], [7.933534, 2.290214, 9.875097], [0.495846, 2.003937, 7.0], [-0.991692, 3.435321, 8.437548], [11.404455, 1.431384, 9.875097], [3.966767, 1.145107, 7.0], [2.479229, 2.576491, 8.437548], [1.983383, 0.572554, 9.875097], [7.437688, 0.286277, 7.0], [5.95015, 1.717661, 8.437548], [-0.991692, 10.878517, 9.875097], [4.462613, 10.59224, 7.0], [9.421072, 0.85883, 8.437548], [2.479229, 10.019687, 9.875097], [-4.958458, 9.733409, 7.0], [0.0, 0.0, 8.437548], [5.95015, 9.160856, 9.875097], [-1.299377, 4.820772, 16.399755], [-2.912998, 5.752397, 14.838426], [-1.299377, 4.820772, 13.277097], [1.919377, 4.820772, 16.399755], [0.31, 5.746042, 14.838426], [1.919377, 4.820772, 13.277097], [9.978995, 2.030799, 16.397472], [1.915996, 2.964376, 14.838426], [9.978995, 2.030799, 13.279379], [0.31, 2.03325, 16.399755], [-1.295996, 2.964376, 14.838426], [0.31, 2.03325, 13.277097], [5.146619, 4.820772, 16.399755], [3.532998, 5.752397, 14.838426], [5.146619, 4.820772, 13.277097], [8.365373, 4.820772, 16.399755], [6.755996, 5.746042, 14.838426], [8.365373, 4.820772, 13.277097], [3.532999, 2.030799, 16.397472], [8.361992, 2.964376, 14.838426], [3.532999, 2.030799, 13.279379], [6.755996, 2.03325, 16.399755], [5.15, 2.964376, 14.838426], [6.755996, 2.03325, 13.277097], [-4.522375, 10.403169, 16.399755], [0.31, 0.17, 14.838426], [-4.522375, 10.403169, 13.277097], [-1.303621, 10.403169, 16.399755], [-2.912998, 11.328439, 14.838426], [-1.303621, 10.403169, 13.277097], [6.755997, 7.613196, 16.397472], [-1.307002, 8.546773, 14.838426], [6.755997, 7.613196, 13.279379], [-2.912998, 7.615647, 16.399755], [-4.518994, 8.546773, 14.838426], [-2.912998, 7.615647, 13.277097], [1.923621, 10.403169, 16.399755], [6.755996, 0.17, 14.838426], [1.923621, 10.403169, 13.277097], [5.142375, 10.403169, 16.399755], [3.532998, 11.328439, 14.838426], [5.142375, 10.403169, 13.277097], [0.31, 7.613196, 16.397472], [5.138994, 8.546773, 14.838426], [0.31, 7.613196, 13.279379], [3.532998, 7.615647, 16.399755], [1.927002, 8.546773, 14.838426], [3.532998, 7.615647, 13.277097]]}, "relaxed": {"symbols": ["S", "Hf", "S", "S", "Hf", "S", "S", "Hf", "S", "S", "Hf", "S", "S", "Hf", "S", "S", "Hf", "S", "S", "Hf", "S", "S", "Hf", "S", "S", "Hf", "S", "S", "Hf", "S", "S", "Hf", "S", "S", "Hf", "S", "S", "Hf", "S", "S", "Mo", "S", "S", "W", "S", "S", "W", "S", "S", "W", "S", "S", "Mo", "S", "S", "W", "S", "S", "W", "S", "S", "W", "S", "S", "Mo", "S", "S", "W", "S", "S", "W", "S", "S", "W", "S", "S", "Mo", "S", "S", "W", "S", "S", "W", "S", "S", "W", "S"], "cell": [[12.891993, 0.0, 0.0], [-6.445996, 11.164793, 0.0], [0.0, 0.0, 23.355235]], "positions": [[-1.488585, 8.872763, 7.003194], [-2.976542, 10.306358, 8.463518], [-3.474775, 8.306131, 9.922918], [1.982311, 8.016159, 7.003165], [0.49577, 9.447581, 8.462031], [-0.002749, 7.442072, 9.916873], [5.454537, 7.15677, 7.002612], [3.968444, 8.588665, 8.463764], [3.471309, 6.580209, 9.924359], [8.923846, 6.299158, 7.00282], [7.437232, 7.729296, 8.465541], [6.938898, 5.725226, 9.92915], [-0.494752, 5.438635, 7.003313], [-1.984145, 6.86906, 8.463413], [-2.482643, 4.86585, 9.926088], [2.973697, 4.57831, 7.002974], [1.488424, 6.011138, 8.46396], [0.988777, 4.00524, 9.927687], [6.446206, 3.721864, 7.0], [4.95887, 5.152677, 8.464547], [4.46619, 3.148071, 9.92774], [9.917628, 2.862308, 7.002861], [8.428604, 4.293922, 8.46461], [7.938103, 2.292632, 9.925938], [0.496083, 2.002168, 7.002716], [-0.991596, 3.434063, 8.465625], [11.407529, 1.429948, 9.930082], [3.966076, 1.146022, 7.002779], [2.478765, 2.57639, 8.466377], [1.982801, 0.573871, 9.928817], [7.44032, 0.286719, 7.002915], [5.949963, 1.719054, 8.463301], [-0.990262, 10.882553, 9.918212], [4.465205, 10.59338, 7.002474], [9.42201, 0.859373, 8.465237], [2.482824, 10.016297, 9.920436], [-4.960615, 9.734717, 7.002348], [0.000236, 0.000118, 8.466316], [5.949637, 9.161466, 9.928912], [-1.297516, 4.817796, 16.350403], [-2.911919, 5.750147, 14.806777], [-1.292797, 4.821275, 13.26054], [1.918594, 4.819387, 16.352363], [0.312673, 5.74472, 14.808791], [1.923434, 4.824674, 13.260213], [9.979066, 2.032005, 16.348063], [1.915341, 2.96558, 14.803252], [9.974721, 2.031578, 13.25993], [0.310249, 2.03503, 16.348703], [-1.294912, 2.964002, 14.802515], [0.311193, 2.034711, 13.254781], [5.148537, 4.819515, 16.349199], [3.534426, 5.754002, 14.806108], [5.147908, 4.822174, 13.256018], [8.363029, 4.819596, 16.351346], [6.756864, 5.745079, 14.803867], [8.366481, 4.819804, 13.256694], [3.532107, 2.031577, 16.348519], [8.360117, 2.965418, 14.80424], [3.530276, 2.02769, 13.260823], [6.755407, 2.036514, 16.351129], [5.148805, 2.965299, 14.803874], [6.751584, 2.032959, 13.260933], [-4.522059, 10.401149, 16.349672], [0.309812, 0.169973, 14.803217], [-4.520981, 10.398217, 13.258529], [-1.306897, 10.402728, 16.355235], [3.531663, 0.162015, 14.807063], [-1.305543, 10.399107, 13.26893], [6.756014, 7.613215, 16.348131], [-1.308086, 8.546427, 14.811417], [6.755626, 7.611752, 13.259426], [-2.913786, 7.616207, 16.352572], [-4.518344, 8.545003, 14.804759], [-2.909201, 7.61197, 13.265089], [1.925501, 10.403262, 16.352997], [6.753774, 0.170767, 14.810313], [1.919972, 10.40651, 13.267501], [5.140832, 10.403114, 16.351258], [9.978998, 0.16449, 14.806027], [5.14003, 10.405331, 13.257332], [0.31034, 7.61279, 16.353288], [5.13921, 8.549309, 14.804758], [0.311471, 7.613733, 13.274277], [3.534734, 7.617995, 16.351771], [1.928195, 8.549086, 14.809866], [3.533297, 7.622024, 13.262762]]}}, "run_times": ["r²SCAN+rVV10 relaxation of a free sheet in VASP, on 9×9 k-points (3 atoms): 265 s on 16 vCPUs (Intel Xeon).", "r²SCAN and HSE06 bands of a free sheet in VASP, on 18×18 k-points (3 atoms): 206 s on 16 vCPUs (Intel Xeon).", "r²SCAN bands of a free sheet with spin–orbit coupling in VASP, on 36×36 k-points (3 atoms): 525 s on 16 vCPUs (AMD EPYC).", "r²SCAN+rVV10 relaxation of a free sheet in VASP, on 5×5 k-points (12 atoms): 1,694 s on 16 vCPUs (AMD EPYC).", "r²SCAN and HSE06 bands of a free sheet in VASP, on 6×6 k-points (12 atoms): 238 s on 60 vCPUs (Intel Xeon).", "r²SCAN bands of a free sheet with spin–orbit coupling in VASP, on 6×6 k-points (12 atoms): 165 s on 60 vCPUs (Intel Xeon).", "r²SCAN+rVV10 search for the stack's spacing in VASP, on 2×2 k-points (87 atoms): 2,454 s on 60 vCPUs (Intel Xeon).", "r²SCAN+rVV10 relaxation of the stack in VASP, on 2×2 k-points (87 atoms): 1,964 s on 60 vCPUs (Intel Xeon).", "r²SCAN+rVV10 energy and dipole of the stack in VASP, on 2×2 k-points (87 atoms): 975 s on 60 vCPUs (Intel Xeon).", "r²SCAN+rVV10 energy and dipole of the stack's lower sheet in VASP, on 2×2 k-points (39 atoms): 476 s on 60 vCPUs (Intel Xeon).", "r²SCAN+rVV10 energy and dipole of the stack's upper sheet in VASP, on 2×2 k-points (48 atoms): 1,085 s on 60 vCPUs (AMD EPYC)."]}